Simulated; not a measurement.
{"formula": "Rb2NiS2", "space_group": "Immm", "property": "band gap", "method": {"name": "HSE06, without phonons or spin–orbit coupling, but for the values that name the coupling", "program": "dft", "known_error": "In our tests on eight compounds of Cr, Fe, Co or Ni without moments, HSE06's gap was always wider than the measured one, by 0.5 to 2.3 eV, about as much as it lay above plain r²SCAN's."}, "notes": ["HSE06's band edges were sought on its k-mesh, at points where the ground state's bands lie at or near their edges, and where its own levels pointed to a narrower gap. So a place that symmetry doesn't fix is usually taken from those bands, and is only rough.", "Coordinates of k are in the reciprocal axes of the conventional cell."], "caution": "The crystal's structure or ground state is in some doubt; see the notes after the results.", "structure": {"cell": {"a": 3.436, "b": 7.238, "c": 9.772}, "sites": [["Rb", "4i", 0, 0, 0.3104], ["Ni", "2b", 0, 0.5, 0.5], ["S", "4g", 0, 0.1997, 0]], "relaxed_in": "r²SCAN+rVV10", "starting_structure": "a calculated one from the Alexandria database"}, "values": {"band_gap_eV": 2.64, "gap_type": "indirect", "valence_top_at": "near k = (0.49, 0, 0.02)", "conduction_bottom_at": "near k = (0.27, 0.52, 0)", "least_direct_gap_eV": 3.1, "least_direct_gap_at": "near k = (0.22, 0.4, 0)", "band_gap_with_spin_orbit_eV": 2.64}, "ground_state": {"method": "r²SCAN+rVV10", "program": "dft", "energy_above_hull_meV_per_atom": 3, "band_gap_eV": 0.97, "magnetic_order": "none"}, "notes_on_the_results": {"notes": ["Spin–orbit coupling doesn't change the gap in r²SCAN on this structure, and so is taken not to change HSE06's.", "The remaining notes are on the crystal's structure and ground state.", "Learned potentials relaxed some other structures of this formula and put them higher, and DFT didn't calculate them, so one may still be lower."]}, "run_times": {"this_property": ["HSE06 single point with band energies (5 atoms, 135 k-points, bands at 11 k-points): 9 s on 16 vCPUs (Intel Xeon).", "r²SCAN single point, 2 runs (5 atoms): 6 s (80 k-points) and 10 s (324 k-points) on 4 vCPUs (Intel Xeon).", "r²SCAN single point with band energies, 2 runs (5 atoms, 288 k-points): 11 s (bands at 49 k-points) and 14 s (bands at 194 k-points) on 4 vCPUs (Intel Xeon).", "r²SCAN+SOC single point with band energies (5 atoms, 135 k-points, with a search for the band edges over many further k-points): 8 s on 16 vCPUs (Intel Xeon).", "Together these used 7.3 vCPU-minutes.", "Of these, the runs added for a study of the band edges with spin–orbit coupling (methods run: r²SCAN, r²SCAN+SOC) used 4.9 vCPU-minutes.", "A calculation may also rest on runs that weren't added for it."]}}